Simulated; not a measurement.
{"material": "amorphous SiO₂/largely crystalline HfO₂ with an oxide layer of 50% Eu and 50% La", "family": "dipole layers between amorphous silica and largely crystalline hafnia", "design": {"dopant": "La", "codopant": "Eu", "share": 50}, "added_cations_1e14_per_cm2": {"Eu": 3.63, "La": 3.63}, "method": "Learned potentials made this structure. NEP89 quenched the two films, and PET-MAD relaxed them, and then, with every mass set to 25 u, melted the middle of the stack at 5000 K, held it at 3200 K for 4.5 ps, cooled it to 1400 K in 9 ps and then to 100 K, and relaxed it. r²SCAN in VASP at 420 eV (PAW, Γ point, dipole correction) then relaxed it for up to 12 steps, towards 0.12 eV/Å. Atoms tagged 0 stayed where the potentials put them, and those tagged 2 moved as one body. A threshold shift is the vacuum step of a blank, which is the same stack with a layer of HfO₂, less this stack's. The learned potential is poor for open 4f shells, so it melted Y in place of Eu, and only the DFT relaxation tells the two apart. There Eu is trivalent, with its 4f electrons held in the core, so their levels are left out of the gap. Our DFT code has no PAW file of Eu, Gd or Yb with 4f in the core, so VASP calculated these cells. The undoped ones are our DFT code's.", "check_against_measurements": "This method missed its check: for six elements, differences between mean shifts were 0.32 V off, where 0.25 was allowed and predicting no change gives 0.44. That supports a large change's direction, and not its size. The other quantities are unchecked. No measured shift was compared for Eu.", "limits": "There is no silicon channel, gate metal or fixed charge, and the layer was put at the interface by hand. The potentials have no explicit long-range electrostatics. PET-MAD's energies favour large dipoles more than r²SCAN's do, so it probably exaggerates differences between layers. The slab's free faces can set its gap. The melt's height is fixed by an assumed volume for each oxide, which the added thickness mostly repeats.", "note": "This is one small glass. Its step scatters from glass to glass by 0.6 to 1.2 V, depending on the layer, so only the mean of many is a prediction. A state's shares are of its weight inside VASP's PAW spheres, and another division would give other shares.", "zero_of_the_shifts": "The blank only adds HfO₂ to HfO₂, which should shift nothing, yet its vacuum step lies 0.26 ± 0.05 V from that of the stack with no layer, for an unknown cause. So the zero of these shifts is unsure by about that much, and those from the blank were mostly more negative than the measured ones.", "threshold_shift_of_all_cells_V": {"mean": -0.536, "standard_error": 0.068, "cells": 127, "mean_from_the_stack_with_no_layer": -0.275}, "r2SCAN": {"vacuum_step_hafnia_less_silica_eV": -0.074, "slab_gap_eV": 4.148, "highest_filled_state_shares": {"Si": 0.0, "O": 0.95, "Hf": 0.05, "La": 0.0, "Eu": 0.0}, "lowest_empty_state_shares": {"Si": 0.08, "O": 0.2, "Hf": 0.08, "La": 0.56, "Eu": 0.09}, "threshold_shift_V": -1.452, "largest_force_left_eV_per_angstrom": 0.29, "dopants": {"Eu": {"effective_coordination_number": 5.21, "oxygen_bond_angstrom": 2.286, "share_of_its_oxygens_on_Si": 0.37, "share_of_its_oxygens_on_Hf": 0.63}, "La": {"effective_coordination_number": 5.06, "oxygen_bond_angstrom": 2.391, "share_of_its_oxygens_on_Si": 0.37, "share_of_its_oxygens_on_Hf": 0.68}}, "Si_O_Si_bridges": 41, "oxygens_on_one_Si": 14, "O_O_bonds": 0}, "structure_from_the_learned_potentials": {"cell_angstrom": [10.5, 10.5, 30.0], "elements": "Si Si O O Si O Si O Si Si O O O O O O Si O O Si O O Si O O O O O Si O O O O Si O O Si Si O O Si O Si Si O O Si Si O O O O O O Si O O O O O O O Si O O Si O Si Si O O Si O O O Hf Hf O Hf Hf O Hf Hf O O O O O O Hf O O O O O O O O O Hf Hf O O O Hf Hf O O O Hf O O O O Hf O Hf O O Hf Hf O Hf Hf Hf Hf O O O O O Hf O Hf O O O O O Hf O O O Hf O O La O Eu La O O O Eu O Eu Eu O O La O O La O", "tags": "10101111000111100010000110110000000110011110001110101001110001100001000111221222111212212211122122212112111212222121112212112121112222112121112211111111111111111111", "positions_angstrom": [[10.427, 3.984, 12.252], [3.743, 7.962, 6.502], [5.959, 9.302, 20.975], [6.683, 7.696, 8.397], [2.63, 7.954, 16.471], [1.188, 7.643, 9.911], [7.464, 2.863, 12.781], [2.764, 5.64, 9.632], [7.82, 4.75, 7.555], [2.595, 2.684, 7.831], [5.491, 1.182, 6.668], [2.283, 10.157, 10.203], [0.864, 3.544, 13.464], [4.519, 9.266, 11.23], [6.632, 2.259, 11.518], [7.615, 5.301, 9.073], [2.109, 6.927, 8.811], [10.08, 1.79, 8.667], [6.082, 6.686, 10.82], [6.416, 6.373, 9.281], [4.412, 10.348, 8.63], [3.906, 3.559, 8.15], [4.159, 0.345, 7.094], [10.208, 9.619, 10.589], [7.528, 1.558, 13.777], [9.396, 4.462, 7.391], [6.645, 3.876, 13.73], [4.427, 1.214, 10.895], [6.806, 7.455, 6.785], [1.114, 6.364, 7.679], [6.284, 1.548, 9.164], [2.072, 2.208, 9.267], [2.573, 7.153, 5.649], [4.028, 4.717, 9.271], [5.128, 5.672, 8.618], [0.305, 3.706, 10.648], [10.126, 8.171, 9.912], [6.64, 1.864, 7.599], [7.368, 5.939, 6.529], [10.34, 5.607, 12.447], [1.03, 10.279, 11.265], [1.719, 7.659, 15.117], [4.811, 9.97, 15.632], [9.496, 8.738, 6.857], [3.752, 9.564, 6.202], [1.523, 3.654, 7.158], [3.884, 10.305, 10.173], [0.57, 2.276, 9.917], [4.799, 3.804, 10.424], [0.493, 5.216, 5.462], [7.763, 6.203, 12.768], [6.892, 3.44, 7.322], [1.475, 9.63, 12.655], [9.544, 8.254, 8.418], [1.056, 6.641, 6.087], [8.902, 3.383, 12.336], [6.343, 9.73, 16.059], [0.578, 1.328, 11.228], [3.296, 7.754, 8.066], [2.926, 1.389, 6.94], [8.011, 1.134, 7.202], [4.677, 10.106, 13.986], [6.45, 7.089, 12.368], [10.473, 7.84, 5.904], [5.292, 7.533, 6.169], [9.605, 1.288, 7.173], [10.063, 10.273, 6.792], [5.484, 2.33, 10.371], [0.107, 3.94, 6.454], [7.954, 8.522, 6.315], [10.096, 2.412, 6.065], [9.238, 6.778, 12.426], [10.432, 0.076, 15.215], [0.628, 2.009, 20.914], [1.896, 3.978, 22.721], [8.615, 0.477, 24.103], [7.486, 3.124, 15.447], [4.614, 7.483, 22.528], [3.368, 0.48, 24.113], [6.029, 2.229, 23.003], [3.966, 0.575, 16.364], [10.384, 8.648, 15.176], [1.82, 9.526, 19.158], [9.866, 3.982, 22.517], [3.55, 9.074, 19.894], [9.865, 0.48, 22.521], [4.664, 2.233, 24.479], [3.079, 6.723, 17.41], [4.614, 0.483, 22.525], [0.782, 5.73, 23.003], [3.374, 5.88, 20.052], [6.183, 2.367, 16.592], [0.343, 0.584, 18.716], [9.863, 7.481, 22.518], [1.895, 7.482, 22.723], [5.369, 3.858, 18.565], [9.913, 2.232, 24.477], [7.473, 9.23, 24.527], [7.472, 5.725, 24.532], [10.168, 1.275, 16.702], [6.029, 9.23, 23.005], [8.647, 6.187, 19.931], [8.301, 4.029, 18.623], [2.222, 2.23, 24.538], [9.893, 7.621, 20.449], [9.591, 0.521, 20.44], [3.003, 0.958, 19.322], [2.223, 9.23, 24.538], [0.604, 9.428, 20.877], [3.367, 7.48, 24.115], [7.144, 0.479, 22.711], [4.614, 3.987, 22.527], [1.894, 0.48, 22.725], [3.475, 4.212, 15.738], [0.782, 2.229, 23.006], [8.528, 2.193, 20.445], [4.774, 0.268, 20.335], [0.512, 5.794, 20.858], [9.914, 9.226, 24.477], [8.618, 7.476, 24.104], [9.33, 4.239, 20.338], [7.471, 2.227, 24.526], [7.437, 9.48, 17.718], [1.697, 5.687, 18.898], [0.781, 9.229, 23.006], [1.503, 2.329, 19.156], [7.145, 3.98, 22.713], [2.891, 3.717, 18.944], [5.927, 5.484, 20.895], [5.485, 2.214, 20.728], [7.141, 7.478, 22.719], [3.367, 3.979, 24.114], [9.913, 5.727, 24.474], [8.617, 3.977, 24.102], [6.747, 7.615, 17.996], [6.052, 0.188, 18.775], [4.664, 5.73, 24.489], [9.084, 8.437, 16.635], [2.221, 5.73, 24.534], [4.524, 4.181, 20.315], [1.849, 9.178, 17.168], [8.743, 9.269, 19.71], [4.666, 9.232, 24.484], [6.027, 5.727, 23.01], [0.868, 7.612, 19.066], [9.199, 7.282, 10.869], [5.08, 5.811, 15.604], [8.449, 0.853, 17.617], [4.026, 2.599, 17.113], [3.303, 8.379, 13.09], [4.062, 8.422, 15.75], [0.37, 4.028, 19.14], [6.917, 8.625, 12.483], [6.967, 2.336, 18.787], [9.482, 2.958, 15.853], [1.198, 4.086, 15.557], [6.189, 0.032, 12.558], [0.579, 5.563, 17.047], [1.424, 2.344, 17.016], [5.236, 7.397, 19.871], [7.16, 5.029, 16.034], [9.644, 7.874, 13.547], [8.623, 6.042, 17.486], [5.172, 6.785, 13.356]]}, "structure_after_r2SCAN": {"cell_angstrom": [10.5, 10.5, 30.0], "elements": "Si Si O O Si O Si O Si Si O O O O O O Si O O Si O O Si O O O O O Si O O O O Si O O Si Si O O Si O Si Si O O Si Si O O O O O O Si O O O O O O O Si O O Si O Si Si O O Si O O O Hf Hf O Hf Hf O Hf Hf O O O O O O Hf O O O O O O O O O Hf Hf O O O Hf Hf O O O Hf O O O O Hf O Hf O O Hf Hf O Hf Hf Hf Hf O O O O O Hf O Hf O O O O O Hf O O O Hf O O La O Eu La O O O Eu O Eu Eu O O La O O La O", "tags": "10101111000111100010000110110000000110011110001110101001110001100001000111221222111212212211122122212112111212222121112212112121112222112121112211111111111111111111", "positions_angstrom": [[10.394, 3.917, 12.177], [3.743, 7.962, 6.502], [5.986, 8.666, 20.864], [6.683, 7.696, 8.397], [2.706, 7.306, 16.346], [1.184, 7.633, 9.908], [7.444, 2.807, 12.736], [2.763, 5.639, 9.626], [7.82, 4.75, 7.555], [2.595, 2.684, 7.831], [5.491, 1.182, 6.668], [2.256, 10.15, 10.095], [0.837, 3.359, 13.324], [4.47, 9.2, 11.192], [6.584, 2.239, 11.5], [7.615, 5.301, 9.073], [2.109, 6.927, 8.811], [10.08, 1.79, 8.667], [6.108, 6.629, 10.816], [6.416, 6.373, 9.281], [4.412, 10.348, 8.63], [3.906, 3.559, 8.15], [4.159, 0.345, 7.094], [10.214, 9.618, 10.567], [7.61, 1.45, 13.657], [9.396, 4.462, 7.391], [6.585, 3.696, 13.768], [4.387, 1.18, 10.874], [6.806, 7.455, 6.785], [1.114, 6.364, 7.679], [6.284, 1.548, 9.164], [2.072, 2.208, 9.267], [2.573, 7.153, 5.649], [4.028, 4.717, 9.271], [5.128, 5.672, 8.618], [0.247, 3.676, 10.575], [10.121, 8.16, 9.921], [6.64, 1.864, 7.599], [7.368, 5.939, 6.529], [10.382, 5.525, 12.383], [1.062, 10.248, 11.225], [1.847, 7.036, 14.947], [4.877, 9.428, 15.665], [9.496, 8.738, 6.857], [3.752, 9.564, 6.202], [1.523, 3.654, 7.158], [3.854, 10.266, 10.157], [0.574, 2.244, 9.907], [4.766, 3.787, 10.424], [0.493, 5.216, 5.462], [7.814, 6.134, 12.784], [6.892, 3.44, 7.322], [1.584, 9.558, 12.558], [9.544, 8.254, 8.418], [1.056, 6.641, 6.087], [8.842, 3.392, 12.276], [6.427, 9.175, 16.002], [0.612, 1.301, 11.217], [3.296, 7.754, 8.066], [2.926, 1.389, 6.94], [8.011, 1.134, 7.202], [4.696, 9.761, 14.048], [6.507, 7.012, 12.351], [10.473, 7.84, 5.904], [5.292, 7.533, 6.169], [9.605, 1.288, 7.173], [10.063, 10.273, 6.792], [5.444, 2.305, 10.366], [0.107, 3.94, 6.454], [7.954, 8.522, 6.315], [10.096, 2.412, 6.065], [9.3, 6.711, 12.446], [10.56, -0.392, 15.22], [0.716, 1.386, 20.805], [1.963, 3.344, 22.594], [8.683, -0.157, 23.976], [7.581, 2.709, 15.406], [4.681, 6.848, 22.4], [3.436, -0.155, 23.985], [6.097, 1.594, 22.875], [4.021, -0.055, 16.508], [10.568, 8.2, 15.342], [1.875, 8.915, 19.016], [9.934, 3.347, 22.389], [3.632, 8.456, 19.626], [9.933, -0.154, 22.393], [4.732, 1.598, 24.352], [3.159, 6.114, 17.315], [4.682, -0.151, 22.397], [0.85, 5.095, 22.875], [3.44, 5.258, 19.976], [6.295, 1.809, 16.434], [0.438, 0.002, 18.585], [9.931, 6.846, 22.39], [1.962, 6.847, 22.595], [5.447, 3.296, 18.474], [9.98, 1.598, 24.35], [7.54, 8.596, 24.399], [7.54, 5.091, 24.404], [10.228, 0.814, 16.664], [6.097, 8.595, 22.877], [8.748, 5.583, 19.878], [8.451, 3.439, 18.513], [2.29, 1.595, 24.411], [9.979, 7.032, 20.356], [9.698, -0.067, 20.339], [3.04, 0.335, 19.328], [2.291, 8.596, 24.41], [0.718, 8.834, 20.748], [3.435, 6.845, 23.987], [7.212, -0.155, 22.584], [4.682, 3.352, 22.4], [1.962, -0.155, 22.597], [3.588, 3.699, 15.532], [0.849, 1.595, 22.879], [8.645, 1.599, 20.367], [4.825, -0.36, 20.216], [0.604, 5.186, 20.749], [9.981, 8.591, 24.35], [8.686, 6.841, 23.976], [9.437, 3.632, 20.234], [7.539, 1.592, 24.398], [7.528, 8.924, 17.66], [1.774, 5.09, 18.866], [0.848, 8.594, 22.878], [1.606, 1.72, 19.064], [7.212, 3.345, 22.585], [2.982, 3.112, 18.869], [6.0, 4.847, 20.786], [5.53, 1.588, 20.621], [7.209, 6.843, 22.592], [3.435, 3.345, 23.986], [9.981, 5.092, 24.347], [8.685, 3.342, 23.974], [6.854, 7.079, 17.943], [6.134, -0.422, 18.697], [4.732, 5.096, 24.361], [9.187, 7.92, 16.664], [2.289, 5.096, 24.406], [4.595, 3.565, 20.23], [1.752, 8.474, 16.982], [8.856, 8.676, 19.63], [4.734, 8.598, 24.356], [6.095, 5.093, 22.883], [0.966, 7.014, 19.001], [9.221, 7.275, 10.904], [5.2, 5.293, 15.3], [8.543, 0.282, 17.557], [4.1, 2.097, 16.996], [3.254, 8.153, 13.046], [4.116, 7.897, 15.686], [0.49, 3.414, 19.062], [6.969, 8.542, 12.431], [7.041, 1.747, 18.722], [9.544, 2.48, 15.795], [1.286, 3.656, 15.467], [6.127, -0.067, 12.565], [0.623, 5.081, 17.018], [1.511, 1.821, 16.931], [5.302, 6.772, 19.749], [7.214, 4.563, 16.041], [9.791, 7.696, 13.618], [8.688, 5.537, 17.468], [5.206, 6.639, 13.262]]}, "run_times": ["melt and quench of 2 cells with the learned potential PET-MAD, 64 runs (164 atoms): 2,066 to 4,894 s each on 4 vCPUs (AMD EPYC, Intel Xeon).", "r²SCAN relaxation in VASP, 127 runs (164 atoms): 2,316 to 6,812 s each on 16 vCPUs (AMD EPYC, Intel Xeon).", "HSE06 single point in VASP, 4 runs (164 atoms): 1,960 to 2,099 s each on 16 vCPUs (AMD EPYC)."]}